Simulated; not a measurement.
{"formula": "Sr2CrRuO6", "space_group": "C2/m", "property": "magnetic ordering temperature, exchange couplings and magnons", "method": {"name": "r²SCAN linear response, with a classical Monte Carlo", "program": "The DFT code and UppASD 6.0.2", "known_error": "On insulators it came within a fifth of the measured ordering temperature for 10 of 16 in our first test, but within a quarter for only 3 of 11 in a second, where it gave 0.5 to 5 times the measured one."}, "notes": ["The spins are turned slightly, with all the electrons free to relax, and the energy is mapped on E = −Σ J e·e over pairs of unit vectors, so a positive J favours parallel spins.", "The response is on a k-mesh of 216 points, with 112 empty bands and a smearing of 0.05 eV.", "Moments on 4d and 5d elements, here Ru, often shrink when they're turned far, which this model leaves out. Of the insulators on which we first tested this response against measurement, only one had such spins.", "The response leaves out the U with which the crystal was relaxed.", "The Curie–Weiss temperature is much rougher than an ordering temperature, and can have the wrong sign where couplings compete.", "A coupling's neighbours are the number of such pairs that an atom of its first site has, on average.", "With the same couplings, quantum spins S would have mean-field and Curie–Weiss temperatures (S + 1)/S times as large as these classical ones.", "For Cr, Mn, Fe and Ni, r²SCAN's couplings are about 1.1 to 1.7 times too strong (judging by Alaei et al., arXiv:2504.15764). Classical spins order too low, which partly hides that in the temperature.", "An element's sites are numbered as they come in the structure.", "The remaining notes are on the crystal's structure and ground state.", "r²SCAN+U can choose the wrong magnetic order, or give one to a crystal that really has none."], "caution": "The crystal's structure or ground state is in some doubt; see the notes after the results.", "values": {"curie_temperature_K": 546, "mean_field_temperature_K": 765, "curie_weiss_temperature_K": -825, "model_keeps_the_order": true, "magnon_bandwidth_meV": 155, "mean_spins_with_what_they_induce_μB": {"Cr": 2.64, "Ru": 2.63}, "chief_couplings": [{"pair": "Cr–Ru", "distance_Å": 3.89, "neighbours": 6, "spins": "opposed", "J_meV": -34.0}, {"pair": "Cr–Cr", "distance_Å": 5.5, "neighbours": 8, "spins": "parallel", "J_meV": -1.1}, {"pair": "Cr–Cr", "distance_Å": 5.5, "neighbours": 2, "spins": "parallel", "J_meV": -0.7}, {"pair": "Ru–Ru", "distance_Å": 7.79, "neighbours": 4, "spins": "parallel", "J_meV": -1.4}]}, "structure": {"cell": {"a": 9.524, "b": 5.493, "c": 5.521, "beta": 125.42}, "sites": [["Sr", "4i", 0.2501, 0, 0.7492], ["Cr", "2a", 0, 0, 0], ["Ru", "2d", 0, 0.5, 0.5], ["O", "4i", 0.2508, 0, 0.2142], ["O", "8j", 0.0188, 0.2507, 0.2698]], "relaxed_in": "r²SCAN+U (U = 1 eV on Cr)", "starting_structure": "a calculated one from the Alexandria database"}, "ground_state": {"method": "r²SCAN+U", "program": "dft", "energy_above_hull_meV_per_atom": 0, "magnetic_order": "ferrimagnetic"}, "notes_on_the_results": {"notes": ["In this calculation it is an insulator. The moments on O1 (0.11 μB) and O2 (0.10 μB) count as induced, and not as spins.", "All of one atom's couplings add up to: Cr +197, Ru +199 meV. In such a sum each counts as positive where it favours this order. The model fades them out between 7 and 14 Å, and each sum is of the faded ones, though the chief couplings are given whole. In the model, parallel spins lie 206 meV per spin above this order, with the structure held.", "In the model this order is stable against every small turn, so no spiral, canting or other order lies lower.", "The magnons are from linear spin-wave theory without anisotropy, and long waves travel at 52 km/s.", "The remaining notes are on the crystal's structure and ground state.", "The crystal has moments on Ru, which has no U, and in our tests on such compounds the gap in r²SCAN+U was typically a third of HSE06's.", "The ground state leaves out spin–orbit coupling, which is strong on Ru, and can change or remove the moments, and with them the order and any gap."]}, "run_times": {"this_property": ["r²SCAN single point (10 atoms, 5×5×5 k-mesh, spin-polarised, light settings): 12 s on 4 vCPUs (AMD EPYC).", "r²SCAN single point with exchange couplings (10 atoms, 6×6×6 k-mesh, spin-polarised): 1.9 min on 16 vCPUs (AMD EPYC).", "UppASD, classical Heisenberg Monte Carlo temperature scan with the model's ground state and spin waves (2 spins and 178 couplings per cell, supercells of some thousands of spins): 26 s on 16 vCPUs (AMD EPYC).", "Together these used 37 vCPU-minutes."]}}